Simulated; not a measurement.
{"material": "amorphous Mg₂Nd₂O₅ on GaAs", "family": "amorphous insulators on silicon, germanium and other cubic channels", "design": {"channel": "GaAs", "host": "Mg", "guest": "Nd", "share": 0.5, "nitrogen": 0}, "what": "one cell of amorphous Mg₂Nd₂O₅", "formula": "Mg24Nd24O60", "method": "Quenched from the melt with the learned potential PET-MAD, which also gave the vibrations, and relaxed with its cell in r²SCAN (our DFT code). The gap with vibrations is from one snapshot, so its difference from the gap at rest is noisy. A gap is at Γ. It passes over one filled level for every 20 anions, and up to as many empty ones that are spread over fewer than ten atoms. The optical permittivity is from r²SCAN in VASP.", "check_against_measurements": {"summary": "This method failed its check, against internal photoemission from one group on 12 channels and photoemission from seven groups on silicon. Between channels, a change in the insulator's conduction edge over the channel's valence edge was 0.68 eV off (root mean square), where 0.5 was allowed and predicting no change gives 0.70. A change of insulator was 0.69 eV off for electrons, against 0.64, and 0.87 for holes, against 0.92. Without silica, both were about twice as far off as predicting no change. Against internal photoemission, the conduction edges of insulators other than silica lay 0.5 eV too low on silicon, on average, and 0.5 eV too high on germanium. Barriers for holes were 0.7 eV too high on average, and Al₂O₃'s and HfO₂'s on silicon 0.9 to 2.3 eV too high. Nine of the alloy channels weren't compared, SiGe among them. The channel's gap, which the barrier for electrons subtracts, is unchecked, as are the density, the permittivity and the bonds.", "properties": {}}, "known_limit": "Where our DFT code holds a lanthanide's 4f shell in the core, it uses pslibrary's PAW files with an added f projector. That projector was set by agreement with VASP, so a repeat in VASP isn't wholly independent.", "caveats": ["The learned potential treated Nd as La. DFT has Nd with its 4f shell in the core, so the edges leave out any 4f levels.", "By our own rule, a cell is partly crystallised if its cations' strongest Bragg peak is over half a perfect crystal's. Glassy ones have 0.15 to 0.4 of it, and some lie between.", "The hybrid's gaps of these glasses can miss those of real films by about 2 eV either way. Silica's is 9.9 eV against a measured 8.9 (Afanas'ev and Stesmans, 2000)."], "quench_ps": 13.8, "partly_crystallised": false, "density_g_cm3": 5.383, "optical_permittivity_zz": 3.693, "gap_ev": {"r2scan": 3.824, "hse06": 4.755, "dielectric_dependent_pbe0": 5.669, "dielectric_dependent_pbe0_with_vibrations": 5.504}, "cations": {"Mg": {"anions_around": 4.542, "median_bond_angstrom": 2.004}, "Nd": {"anions_around": 6.542, "median_bond_angstrom": 2.421}}, "largest_force_left_ev_angstrom": 0.061, "structure_from_learned_potential": {"lattice_angstrom": [[11.695, 0.0, 0.0], [0.0, 11.695, 0.0], [0.0, 0.0, 11.695]], "sites_fractional": [["Nd", 0.7001, 0.3254, 0.9253], ["Mg", 0.9883, 0.6999, 0.3906], ["Nd", 0.8171, 0.3019, 0.667], ["O", 0.8888, 0.6753, 0.2519], ["Mg", 0.33, 0.5202, 0.0192], ["O", 0.1796, 0.6228, 0.5749], ["Mg", 0.2727, 0.8488, 0.7522], ["Nd", 0.6559, 0.7978, 0.2274], ["O", 0.3873, 0.7375, 0.6964], ["O", 0.3136, 0.8832, 0.192], ["O", 0.9423, 0.2377, 0.3486], ["Nd", 0.5423, 0.0059, 0.8062], ["O", 0.787, 0.2043, 0.1525], ["O", 0.0374, 0.816, 0.0441], ["O", 0.6617, 0.6066, 0.302], ["O", 0.6014, 0.6666, 0.6099], ["Nd", 0.458, 0.7934, 0.5118], ["Nd", 0.4126, 0.807, 0.004], ["Mg", 0.302, 0.3157, 0.7678], ["Nd", 0.3786, 0.2637, 0.0353], ["Mg", 0.064, 0.4878, 0.5766], ["Mg", 0.8952, 0.3099, 0.2011], ["O", 0.5641, 0.812, 0.8727], ["O", 0.1706, 0.2128, 0.7902], ["Nd", 0.332, 0.3181, 0.5046], ["O", 0.1766, 0.1685, 0.5082], ["O", 0.4688, 0.4554, 0.139], ["Mg", 0.7785, 0.568, 0.168], ["Mg", 0.8991, 0.783, 0.1236], ["O", 0.7723, 0.7079, 0.0386], ["O", 0.0429, 0.3234, 0.1467], ["O", 0.798, 0.024, 0.5017], ["O", 0.1728, 0.7266, 0.8184], ["O", 0.9674, 0.5619, 0.7027], ["O", 0.6276, 0.1366, 0.3155], ["Nd", 0.5992, 0.0922, 0.505], ["O", 0.0653, 0.0395, 0.2628], ["Mg", 0.8052, 0.5798, 0.3884], ["O", 0.7799, 0.4642, 0.5139], ["Mg", 0.5572, 0.5676, 0.0412], ["Nd", 0.7264, 0.0531, 0.0423], ["O", 0.0273, 0.8468, 0.4655], ["O", 0.9803, 0.3418, 0.5683], ["Nd", 0.2857, 0.5674, 0.741], ["O", 0.3423, 0.9503, 0.8647], ["Nd", 0.8421, 0.071, 0.314], ["Mg", 0.8874, 0.0334, 0.8108], ["O", 0.9481, 0.1499, 0.7018], ["O", 0.2284, 0.4266, 0.3628], ["O", 0.7393, 0.9624, 0.8607], ["O", 0.8173, 0.9271, 0.1731], ["Mg", 0.1248, 0.6944, 0.9764], ["Nd", 0.0917, 0.525, 0.1967], ["O", 0.8216, 0.4365, 0.2705], ["O", 0.7905, 0.7099, 0.7693], ["O", 0.6305, 0.2762, 0.5723], ["O", 0.8931, 0.353, 0.8891], ["O", 0.5573, 0.9387, 0.1046], ["O", 0.1915, 0.9386, 0.6379], ["O", 0.4199, 0.1536, 0.6005], ["Nd", 0.6266, 0.3191, 0.2316], ["Mg", 0.9127, 0.3886, 0.423], ["Nd", 0.0728, 0.0046, 0.0601], ["O", 0.8484, 0.6962, 0.5119], ["Mg", 0.2288, 0.5903, 0.4199], ["Mg", 0.7285, 0.7978, 0.8988], ["Mg", 0.2909, 0.0522, 0.5637], ["O", 0.0372, 0.5478, 0.0016], ["O", 0.2033, 0.3924, 0.6408], ["O", 0.1581, 0.6962, 0.3061], ["O", 0.9255, 0.0754, 0.9678], ["O", 0.3828, 0.6559, 0.3704], ["O", 0.928, 0.9111, 0.6988], ["Mg", 0.0949, 0.2544, 0.6487], ["Nd", 0.5857, 0.4715, 0.5455], ["Mg", 0.5326, 0.6841, 0.7712], ["Nd", 0.008, 0.0288, 0.5637], ["O", 0.5694, 0.9325, 0.6273], ["O", 0.3553, 0.219, 0.253], ["O", 0.7004, 0.4794, 0.0479], ["Nd", 0.0863, 0.3255, 0.9497], ["O", 0.3487, 0.9648, 0.4313], ["O", 0.0086, 0.5303, 0.4111], ["O", 0.432, 0.3972, 0.6708], ["O", 0.5737, 0.2239, 0.0597], ["O", 0.4541, 0.6002, 0.9104], ["Mg", 0.502, 0.5697, 0.2812], ["Mg", 0.269, 0.0999, 0.8586], ["Mg", 0.3165, 0.7141, 0.2209], ["Nd", 0.0373, 0.7469, 0.661], ["O", 0.247, 0.4086, 0.121], ["O", 0.4094, 0.2016, 0.8414], ["O", 0.4952, 0.6906, 0.1504], ["O", 0.5733, 0.8958, 0.3735], ["O", 0.2726, 0.4216, 0.8924], ["O", 0.2584, 0.6607, 0.0719], ["Mg", 0.3533, 0.3944, 0.2529], ["Mg", 0.5178, 0.2525, 0.707], ["O", 0.6524, 0.1859, 0.7901], ["O", 0.7233, 0.4625, 0.7572], ["Mg", 0.8048, 0.5837, 0.6413], ["Nd", 0.8696, 0.5589, 0.8876], ["Nd", 0.141, 0.2253, 0.2929], ["Nd", 0.7544, 0.8402, 0.6114], ["Nd", 0.1784, 0.8941, 0.3493], ["Nd", 0.4494, 0.0236, 0.2556], ["O", 0.4833, 0.4172, 0.373], ["O", 0.2164, 0.1447, 0.0163]]}, "structure_after_r2scan": {"lattice_angstrom": [[11.503, 0.252, 0.327], [0.252, 11.386, 0.164], [0.327, 0.164, 11.805]], "sites_fractional": [["Nd", 0.761, 0.2913, 0.8954], ["Mg", 0.9697, 0.714, 0.3948], ["Nd", 0.7868, 0.2685, 0.6113], ["O", 0.8811, 0.6688, 0.2387], ["Mg", 0.3447, 0.5237, 0.0344], ["O", 0.1979, 0.6004, 0.5869], ["Mg", 0.2919, 0.8451, 0.7671], ["Nd", 0.6688, 0.7831, 0.2285], ["O", 0.4014, 0.7448, 0.6833], ["O", 0.3093, 0.8881, 0.1946], ["O", 0.9441, 0.2524, 0.3787], ["Nd", 0.5434, 0.0074, 0.7974], ["O", 0.8112, 0.1933, 0.181], ["O", 0.0421, 0.8542, 0.0292], ["O", 0.6155, 0.6321, 0.3662], ["O", 0.5878, 0.6102, 0.6158], ["Nd", 0.4895, 0.7605, 0.4946], ["Nd", 0.4213, 0.807, 0.0196], ["Mg", 0.291, 0.3139, 0.7881], ["Nd", 0.3984, 0.2577, 0.0237], ["Mg", 0.0739, 0.4979, 0.6424], ["Mg", 0.8832, 0.3249, 0.2391], ["O", 0.5529, 0.8223, 0.8749], ["O", 0.1812, 0.1856, 0.7251], ["Nd", 0.2507, 0.2853, 0.5504], ["O", 0.187, 0.1154, 0.4633], ["O", 0.476, 0.4321, 0.1092], ["Mg", 0.8169, 0.5591, 0.1147], ["Mg", 0.9085, 0.7885, 0.1089], ["O", 0.7859, 0.7148, 0.0256], ["O", 0.0254, 0.3631, 0.1674], ["O", 0.7988, 0.0575, 0.519], ["O", 0.1864, 0.7181, 0.8195], ["O", 0.952, 0.6113, 0.6843], ["O", 0.6132, 0.1261, 0.2979], ["Nd", 0.5947, 0.0707, 0.4899], ["O", 0.0607, 0.0585, 0.2472], ["Mg", 0.7826, 0.5728, 0.3711], ["O", 0.7846, 0.4503, 0.4986], ["Mg", 0.5742, 0.549, 0.0153], ["Nd", 0.7161, 0.0489, 0.0714], ["O", 0.0108, 0.8731, 0.4808], ["O", 0.0384, 0.3426, 0.5877], ["Nd", 0.3232, 0.566, 0.752], ["O", 0.3414, 0.9471, 0.8794], ["Nd", 0.8629, 0.0679, 0.3258], ["Mg", 0.8646, 0.0318, 0.8214], ["O", 0.9174, 0.1685, 0.7295], ["O", 0.232, 0.3902, 0.3838], ["O", 0.7211, 0.9713, 0.885], ["O", 0.8268, 0.9234, 0.1904], ["Mg", 0.1272, 0.7152, 0.9766], ["Nd", 0.0854, 0.5554, 0.2043], ["O", 0.7687, 0.4526, 0.2431], ["O", 0.7394, 0.705, 0.763], ["O", 0.6077, 0.2659, 0.5424], ["O", 0.9484, 0.3648, 0.8849], ["O", 0.5572, 0.9246, 0.1166], ["O", 0.1946, 0.935, 0.6589], ["O", 0.4183, 0.1264, 0.5946], ["Nd", 0.6278, 0.3099, 0.2053], ["Mg", 0.956, 0.4015, 0.458], ["Nd", 0.0434, 0.0469, 0.0536], ["O", 0.8196, 0.6995, 0.4864], ["Mg", 0.2105, 0.5737, 0.4253], ["Mg", 0.7155, 0.8021, 0.9007], ["Mg", 0.305, 0.017, 0.5571], ["O", 0.0129, 0.5822, 0.0188], ["O", 0.1557, 0.4242, 0.7675], ["O", 0.1373, 0.7222, 0.3162], ["O", 0.8856, 0.1087, 0.9636], ["O", 0.3633, 0.6332, 0.3558], ["O", 0.9377, 0.9137, 0.7177], ["Mg", 0.0346, 0.2886, 0.7524], ["Nd", 0.5627, 0.4546, 0.5048], ["Mg", 0.5559, 0.7008, 0.7589], ["Nd", 0.0343, 0.0595, 0.604], ["O", 0.5966, 0.9111, 0.6246], ["O", 0.353, 0.2009, 0.2188], ["O", 0.7298, 0.4713, 0.9987], ["Nd", 0.1107, 0.3836, 0.981], ["O", 0.3529, 0.9198, 0.4318], ["O", 0.0264, 0.5414, 0.3996], ["O", 0.394, 0.383, 0.6545], ["O", 0.6007, 0.2165, 0.0308], ["O", 0.4549, 0.608, 0.9077], ["Mg", 0.5021, 0.5693, 0.269], ["Mg", 0.2619, 0.0951, 0.8462], ["Mg", 0.2905, 0.7229, 0.2329], ["Nd", 0.0795, 0.7636, 0.6582], ["O", 0.241, 0.4195, 0.1423], ["O", 0.4069, 0.1881, 0.8338], ["O", 0.5338, 0.6701, 0.1348], ["O", 0.5876, 0.8935, 0.372], ["O", 0.3126, 0.4122, 0.9174], ["O", 0.2525, 0.6659, 0.083], ["Mg", 0.3581, 0.3789, 0.2578], ["Mg", 0.5034, 0.2445, 0.6867], ["O", 0.6541, 0.1892, 0.7559], ["O", 0.7703, 0.428, 0.7418], ["Mg", 0.7711, 0.5751, 0.6256], ["Nd", 0.8673, 0.5627, 0.8605], ["Nd", 0.1467, 0.2416, 0.2769], ["Nd", 0.7916, 0.8494, 0.6055], ["Nd", 0.1695, 0.9206, 0.3525], ["Nd", 0.447, 0.0105, 0.2629], ["O", 0.4989, 0.4073, 0.3344], ["O", 0.1868, 0.1781, 0.9838]]}, "run_times": ["r²SCAN and HSE06 on the channel's crystal in our DFT code (8 atoms): 46 s on 16 vCPUs (Intel Xeon).", "melt, quench and vibrations of the glass with PET-MAD, 6 runs (108 atoms): 1,228 to 2,062 s each on 4 vCPUs (AMD EPYC, Intel Xeon).", "r²SCAN relaxation of the glass in our DFT code, 6 runs (108 atoms): 171 to 742 s each on 16 vCPUs (AMD EPYC, Intel Xeon).", "levels of the glass in our DFT code, once with HSE06 and twice with dielectric-dependent PBE0, 6 runs (108 atoms): 230 to 869 s each on 16 vCPUs (AMD EPYC, Intel Xeon).", "melt and quench of the insulator on the channel with PET-MAD, 10 runs (235 atoms): 1,196 to 2,361 s each on 16 vCPUs (AMD EPYC).", "r²SCAN relaxation of the stack in our DFT code, 10 runs (235 atoms): 392 to 679 s each on 16 vCPUs (AMD EPYC, Intel Xeon)."]}